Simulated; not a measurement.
{"formula": "ZnSe", "space_group": "P6_3mc", "property": "point defect", "of": {"defect": "As on Se's site"}, "method": {"name": "HSE06 supercell at one k-point, with the atoms held where r²SCAN left them after a search in PBEsol, and corrected for its size", "program": "VASP 6.6.1, with our DFT code for the band gap and the permittivities, and pydefect 0.10.1 for the correction", "known_error": "Only two deep acceptors' levels were checked, which were 0.06 and 0.13 eV deeper than measured; it binds localised holes less deeply than our study in r²SCAN, by up to 2 eV in the widest gaps."}, "notes": ["Charges from +3 to −1 were calculated, in a supercell of 48 atoms whose images lie 10.4 Å apart. There, at one mean-value k-point, away from Γ, VASP relaxed 16 defect structures with PBEsol, and then, with r²SCAN, the best at each charge that the defect held. A relaxation stops, often at its first step in the second functional, once it is predicted to gain under 4 meV more in the first or 8 meV in the second, and that gain is counted. One that runs out of steps may have up to 50 meV left. The size correction (after Kumagai and Oba) uses a static permittivity of 9.1 to 9.6 by axis.", "Only the nearest neighbours are listed, so longer bonds may be left out.", "The remaining notes are on the crystal's structure and ground state.", "The gap in r²SCAN is typically 20 to 30% too narrow, by our tests."], "caution": "Some of these results are doubtful; see the notes after them.", "structure": {"cell": {"a": 4, "c": 6.57}, "sites": [["Zn", "2b", "1/3", "2/3", 0], ["Se", "2b", "1/3", "2/3", 0.374]], "relaxed_in": "r²SCAN", "starting_structure": "a measured one from the Crystallography Open Database"}, "values": {"host_band_gap_eV": 2.46, "stable_charges": [1, 0, -1], "further_charges_may_be_stable": true, "transition_levels": [{"charges": "+1/0", "above_valence_band_eV": 0.2, "below_conduction_band_eV": 2.25}, {"charges": "0/-1", "above_valence_band_eV": 0.61, "below_conduction_band_eV": 1.84}]}, "measured": ["Measured on ZnSe (F-43m): defect level above the valence band 110 meV (for As, acceptor, approximate value).", "Measured on ZnSe (F-43m): defect level above the valence band 105 meV, or 0.105 eV (for As, acceptor, Se site, approximate).", "Measured on ZnSe (F-43m): defect level above the valence band 110 meV (for As, acceptor)."], "ground_state": {"method": "r²SCAN", "program": "our DFT code", "energy_above_hull_meV_per_atom": 0, "magnetic_order": "none"}, "notes_on_the_results": {"notes": ["VASP then ran HSE06 on five of the defect's structures and on the perfect cell, with the atoms held. Those are the states that were stable in r²SCAN or might become so, and the hybrid hasn't tested any other charge. The valence-band top is the perfect cell's highest level, moved by r²SCAN's step from its k-point to the true top, and the gap of 2.5 eV is HSE06's by our DFT code.", "As the Fermi level rises through the gap, the defect's charge goes from +1 to 0, then −1. (+1/0) lies 0.20 eV above the valence-band top and 2.25 eV below the conduction-band bottom. (0/−1) lies 0.61 eV above the valence-band top and 1.84 eV below the conduction-band bottom.", "Counting from the valence-band top, the study from r²SCAN's energies, in the same gap, has (0/−1) at 0.71 eV. That study's energy at a charge of 0 isn't plain r²SCAN's, whose self-interaction tends to spread a carrier. The trapped hole's energy is taken from its orbital, as calculated in the same structure without that carrier.", "At a charge of −1, it has 4 Zn at 2.36 Å, where Se had 4 Zn at 2.45 Å. At a charge of 0, with one unpaired electron and 39% of the atoms' spin on one As, it has 4 Zn at 2.38 to 2.54 Å, where Se had 4 Zn at 2.45 Å. At a charge of +1, it has 3 Zn at 2.37 to 2.41 Å and 1 Se at 2.56 Å, where Se had 4 Zn at 2.45 Å (of which 1 Zn is now 3.50 Å away), and lies 0.7 Å off the site, and one Se atom has moved 0.8 Å towards the defect's site.", "With self-interaction taken out, the study in r²SCAN traps a hole 0.71 eV from the valence-band top, at a charge of 0. Methods can differ by half an eV or more on such a carrier, even on one structure.", "No starting structure put a second hole into the first one's distortion, so a state with two may lie lower than any here, which would deepen its level or add one.", "HSE06 often makes so wide a gap too narrow, by a few tenths of an eV or, in the widest, by over 2 eV, so levels may lie further from one edge or both than is given, and one just inside the true gap may be missed.", "Another form of this crystal is 4 meV per atom lower, so this one may be unstable to a distortion that this supercell can't hold."]}, "run_times": {"this_property": ["Our DFT code, r²SCAN single point (4 atoms, 144 k-points): 6 s on 4 vCPUs (AMD EPYC).", "Our DFT code, HSE06 single point (4 atoms, 144 k-points): 9 s on 16 vCPUs (AMD EPYC).", "Our DFT code, r²SCAN single point with band energies (4 atoms, 245 k-points, bands at 4 k-points): 7 s on 4 vCPUs (AMD EPYC).", "Our DFT code, r²SCAN DFPT Γ-point phonons, permittivity and Born charges with their ground state (4 atoms, 196 k-points, further k-points of its own for the field's response): 37 s on 4 vCPUs (AMD EPYC).", "pydefect, finite-size charge corrections, 24 runs: 2 to 3 s each on 4 vCPUs, summing to 53 s.", "Its runs, timed or not, include those on the perfect crystal, and the semilocal search for the defect's structures."]}}